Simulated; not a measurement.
{"formula": "SrZr6O2F22", "space_group": "P6_3mc", "property": "point defect", "of": {"defect": "Sr vacancy"}, "method": {"name": "r²SCAN supercell at one k-point, searched from several starting structures in PBEsol, corrected for its size, and set against HSE06's band edges", "program": "VASP 6.6.1, with our DFT code for the band edges and the permittivity, and pydefect 0.10.1 for the correction"}, "notes": ["Charges from +2 to −2 were calculated, in a supercell of 186 atoms whose images lie 13.0 Å apart. There, at one mean-value k-point, away from Γ, VASP relaxed 25 defect structures with PBEsol, and then, with r²SCAN, the best at each charge that the defect held. A relaxation stops, often at its first step in the second functional, once it is predicted to gain under 4 meV more in the first or 8 meV in the second, and that gain is counted. One that runs out of steps may have up to 50 meV left. The size correction (after Kumagai and Oba) uses a static permittivity of 11 to 32 by axis.", "The remaining notes are on the crystal's structure and ground state.", "The gap of a halide in r²SCAN is typically 25 to 35% too narrow, by our tests."], "caution": "Some of these results are doubtful; see the notes after them.", "values": {"stable_charges": null, "transition_levels": null, "formation_energy_with_fermi_level_at_valence_band_top_eV": null, "formation_energy_with_fermi_level_in_mid_gap_eV": null}, "structure": {"cell": {"a": 7.51, "c": 15.03}, "sites": [["Sr", "2b", "1/3", "2/3", 0.0069], ["Zr", "6c", 0.1731, 0.8269, 0.3751], ["Zr", "6c", 0.1791, 0.8209, 0.652], ["O", "2b", "1/3", "2/3", 0.3535], ["O", "2b", "1/3", "2/3", 0.6772], ["F", "2a", 0, 0, 0.3074], ["F", "6c", 0.1135, 0.8865, 0.118], ["F", "6c", 0.1244, 0.8756, 0.9275], ["F", "6c", 0.1971, 0.8029, 0.5148], ["F", "6c", 0.4918, 0.5082, 0.1143], ["F", "6c", 0.493, 0.507, 0.9114], ["F", "12d", 0.0019, 0.331, 0.7635]], "relaxed_in": "r²SCAN", "starting_structure": "a guess, made by putting other elements into another crystal's structure, and relaxing or resizing it with learned potentials"}, "ground_state": {"method": "r²SCAN", "program": "our DFT code", "energy_above_hull_meV_per_atom": 0, "magnetic_order": "none"}, "notes_on_the_results": {"notes": ["The perfect crystal gains by a distortion that a defect or a carrier set off in another calculation, so it is probably unstable at 0 K, and these numbers are for the undistorted form.", "The band edges are HSE06's, by our DFT code, 6.8 eV apart. Aligned by the mean electrostatic potential, HSE06's valence-band top lies 0.80 eV below r²SCAN's, and its conduction-band bottom 0.49 eV above r²SCAN's, whose gap is 5.48 eV with the supercell's settings. Unless it is said below, a deep level stays put while those edges move, so its depth changes by that edge's shift.", "The defect's levels aren't settled, since at a charge of 0 a run didn't finish or didn't settle.", "The study goes on without counting those runs of the defect, so none of the numbers below is settled. As the Fermi level rises through the gap, the defect's charge goes from 0 to −1, then −2. (0/−1) isn't settled: at a charge of 0, a state that holds its hole may be missing. (−1/−2) lies 2.20 eV above the valence-band top and 4.57 eV below the conduction-band bottom: its hole traps itself on a single O (one with 3 Zr neighbours). That comes from the closed shell's own orbital, counted from the band edge, which avoids the self-interaction that spreads such a carrier. This level moves with that edge, so HSE06's shift is no part of its depth. It isn't known whether the defect can turn positive.", "At a charge of −2, its 9 nearest F (at first 2.53 to 2.97 Å away) move about 0.15 Å outwards. At a charge of −1 the defect has the trapped hole. 76% of its orbital is on one O, with 12% on one F nearby. The O's 3 bonds to Zr, of 2.08 to 2.12 Å, lengthen by between 0.14 and 0.22 Å. The O moves 0.23 Å relative to those neighbours.", "Formation energy, not settled: 1.15 eV with the Fermi level in mid-gap (5.61 eV or less at the valence-band top and −5.62 eV at the conduction-band bottom), under the conditions of growth that favour the defect most, with a chemical potential, counted from the element at 0 K, of −7.86 eV for Sr, in equilibrium with O₂ gas at 1000 K and 1 bar, solid ZrF₄ from the Materials Project and solid ZrO₂ from the Materials Project. Under the conditions that favour it least, it costs 4.87 eV more. Where the energy is below zero, the defect would form until it had moved the Fermi level.", "At a charge of −1 the defect can capture an electron from the conduction-band bottom, which frees 4.57 eV. Its luminescence isn't settled, since its levels aren't, so these numbers are only for information. The atoms then move, by 4.4 amu^½ Å in mass-weighted distance, and give 1.97 eV to phonons, so the emission peaks at 2.60 eV. Of that relaxation, 0.45 eV is the correction for the cell's size, mostly for the ions' polarisation beyond it. The motion and its forces are only those within the cell. By the forces that set off that motion, the phonons' mean energy is 47 meV, and so the Huang–Rhys factor is 41. That makes the band 0.72 eV wide at half its height in the cold, and 0.85 eV at 300 K. The two states' parabolas cross 0.86 eV up, which is the classical barrier to capture without light. Any error in HSE06's gap passes into these energies.", "At a charge of +2 and 0 at least one starting structure didn't settle, or rearranged the whole cell, and is left out. At a charge of 0 or above, the vacancy's holes can bond the anions around it in many ways. So further starting structures brought those anions together, or moved one towards the empty site. The most promising new structures, if any, were also relaxed in r²SCAN, and count where it finds them clearly lower. A still lower one isn't ruled out.", "These further numbers aren't settled. A state at a charge of +1 isn't counted, since this method can't put a further, loosely held hole on the same footing as the trapped first one. If it is counted, then by r²SCAN's own states, at +2, +1, 0, −1 and −2, without the trapped one, (0/−1) lies 0.52 eV inside the valence band, and (+1/−1) lies 0.35 eV above the valence-band top."], "on_the_method": {"known_error": "This sort of defect wasn't checked systematically, but donors' levels deeper than 0.1 eV were 0.4 eV from measured ones on average, and anion vacancies' 0.6 eV; formation energies were 0.5 eV off for Schottky and Frenkel pairs, nearly all in halides, and a like calculation of neutral oxygen vacancies was 0.8 eV off."}}, "run_times": {"this_property": ["Our DFT code, r²SCAN single point (62 atoms, 18 k-points): 38 s on 4 vCPUs (AMD EPYC).", "Our DFT code, HSE06 single point with band energies (62 atoms, 18 k-points, bands at 1 k-point): 3.6 min on 32 vCPUs (AMD EPYC).", "Our DFT code, r²SCAN single point with band energies (62 atoms, 32 k-points, bands at 4 k-points): 21 s on 16 vCPUs (AMD EPYC).", "Our DFT code, r²SCAN DFPT Γ-point phonons, permittivity and Born charges with their ground state (62 atoms, 18 k-points, further k-points of its own for the field's response): 4.3 min on 16 vCPUs (AMD EPYC).", "pydefect, finite-size charge corrections, 24 runs: 2 to 5 s each on 4 vCPUs, summing to 69 s.", "Its runs, timed or not, include those on the perfect crystal, and any on an element, but not those behind its hull of competing phases."]}}